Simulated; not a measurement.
{"formula": "ZnNiSiO4", "space_group": "Cmcm", "property": "magnetic ordering temperature, exchange couplings and magnons", "method": {"name": "r²SCAN+U (U = 2.4 eV on Ni) fit to collinear orders' energies, with a classical Monte Carlo", "program": "The DFT code and UppASD 6.0.2", "known_error": "On oxides and fluorides with a U it was mostly too low, and came within a quarter of the measured ordering temperature for 7 of 9 in our first test but only 1 of 11 in a second, where it gave 0.1 to 2 times the measured one, and it was far too high for a ferromagnetic iodide."}, "notes": ["These values belong to the calculated collinear order, which may well not be the real one, and another order would have others.", "The couplings are from the energies of collinear orders, with the relaxed crystal held. 15 runs were made, in cells of up to 28 atoms. The k-meshes have 30 to 60 points.", "The model leaves out anisotropy, which can hold a collinear order against a small gain.", "The Curie–Weiss temperature is much rougher than an ordering temperature, and can have the wrong sign where couplings compete.", "A coupling's neighbours are the number of such pairs that an atom of its first site has, on average.", "With the same couplings, quantum spins S would have mean-field and Curie–Weiss temperatures (S + 1)/S times as large as these classical ones.", "With a U the couplings and magnons may still be too strong. Classical spins order too low, which can hide that in the temperature.", "The remaining notes are on the crystal's structure and ground state.", "In our tests on oxides of divalent Mn or Ni, the gap in r²SCAN with a U was mostly too narrow, by up to 1.8 eV.", "r²SCAN+U can choose the wrong magnetic order, or give one to a crystal that really has none."], "caution": "Some of these results are doubtful; see the notes after them.", "values": {"neel_temperature_K": null, "mean_field_temperature_K": null, "curie_weiss_temperature_K": -14, "model_keeps_the_order": false, "magnon_bandwidth_meV": null, "mean_spins_with_what_they_induce_μB": {"Ni": 2.0}, "chief_couplings": [{"pair": "Ni–Ni", "distance_Å": 3.03, "neighbours": 2, "spins": "parallel", "J_meV": 1.64}, {"pair": "Ni–Ni", "distance_Å": 5.07, "neighbours": 4, "spins": "half opposed", "J_meV": 0.06}, {"pair": "Ni–Ni", "distance_Å": 5.52, "neighbours": 2, "spins": "opposed", "J_meV": -1.27}, {"pair": "Ni–Ni", "distance_Å": 5.91, "neighbours": 8, "spins": "half opposed", "J_meV": -0.58}, {"pair": "Ni–Ni", "distance_Å": 6.07, "neighbours": 2, "spins": "parallel", "J_meV": -0.17}, {"pair": "Ni–Ni", "distance_Å": 6.3, "neighbours": 4, "spins": "opposed", "J_meV": 0.06}]}, "structure": {"cell": {"a": 5.518, "b": 8.498, "c": 6.067}, "sites": [["Zn", "4c", 0, 0.332, 0.25], ["Ni", "4a", 0, 0, 0], ["Si", "4c", 0, 0.6486, 0.25], ["O", "8f", 0, 0.2391, 0.535], ["O", "8g", 0.2333, 0.5251, 0.25]], "relaxed_in": "r²SCAN+U (U = 2.4 eV on Ni)", "starting_structure": "a calculated one from the Alexandria database"}, "ground_state": {"method": "r²SCAN+U", "program": "dft", "energy_above_hull_meV_per_atom": 35, "magnetic_order": "antiferromagnetic"}, "notes_on_the_results": {"notes": ["They are fitted to E = −Σ J e·e over pairs of unit vectors, so a positive J favours parallel spins. There are 6 couplings, out to 6.3 Å, which take in those of longer bonds. The fit misses the energies by 0.00 meV per spin, where those energies span 8.3 meV per spin.", "All of one atom's couplings add up to: Ni +5.23 meV. In such a sum each counts as positive where it favours this order. In the model, parallel spins lie 4.5 meV per spin above this order, with the structure held.", "Cooled in UppASD, the model ends in a spiral or canted state, 0.52 meV per spin below this order. That gain is 16.6% of the cooled state's energy. In that state the Ni–Ni pairs at 5.52 Å that are opposed in this order have a mean cosine of −0.50, and the Ni–Ni pairs at 5.91 Å that are parallel in this order have a mean cosine of −0.50.", "In a classical Monte Carlo (UppASD) the cooled state orders at 14 K, against 24 K in mean field. Since that state isn't the collinear order that was calculated, neither of its temperatures is given as a value."]}, "run_times": {"this_property": ["r²SCAN+U single point, 5 runs (28 atoms, 36 k-points, spin-polarised): 9 to 10 s each on 16 vCPUs (AMD EPYC), summing to 48 s.", "r²SCAN+U single point, 10 runs (spin-polarised): from 12 s (14 atoms, 60 k-points) to 28 s (28 atoms, 36 k-points) on 4 vCPUs (AMD EPYC), summing to 3.5 min.", "UppASD, classical Heisenberg Monte Carlo temperature scan with the model's ground state (4 spins and 44 couplings per cell, supercells of some thousands of spins): 55 s on 16 vCPUs (AMD EPYC).", "Together these used 41 vCPU-minutes."]}}